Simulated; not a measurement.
{"formula": "TiS3", "space_group": "P2_1/m", "property": "the optical frequencies, with the atoms that move in each", "method": {"name": "lattice dynamics at Γ, starting from the crystal as relaxed in r²SCAN+D4", "program": "our DFT code", "run_in": "r²SCAN+D4", "as_run": ["Our DFT code calculated the vibrations at Γ from displacements in r²SCAN+D4, for the relaxed crystal."], "in_general": "The harmonic frequencies at the zone centre of the primitive cell are calculated in the ground state's own method and magnetic order, for a metal or an insulator. They leave out the longitudinal shift, anharmonicity and the rest of the zone, so they can't show that a crystal is stable. Against 15 or more crystals' measurements, r²SCAN's and HSE06's highest frequency was typically 2 or 3% off, more if soft. Our DFT code gives the force constants, or VASP the forces on displaced atoms, from which our own scripts take them. The scripts impose the crystal's symmetry and the acoustic sum rule, and find the modes."}, "notes": ["Our DFT code calculated the vibrations at Γ from displacements in r²SCAN+D4, for the relaxed crystal."], "structure": {"cell": {"a": 5.001, "b": 3.404, "c": 8.863, "beta": 97.36}, "sites": [["Ti", "2e", 0.2159, 0.25, 0.3485], ["S", "2e", 0.0276, 0.25, 0.8204], ["S", "2e", 0.6219, 0.25, 0.8232], ["S", "2e", 0.7383, 0.25, 0.4503]], "relaxed_in": "r²SCAN+D4", "starting_structure": "a measured one from the Crystallography Open Database"}, "values": {"lowest_optical_vibration_at_Γ_in_cm⁻¹": 86, "highest_vibration_at_Γ_without_the_longitudinal_shift_in_cm⁻¹": 573}, "notes_on_the_results": {"notes": ["Optical vibrations at Γ in cm⁻¹, each with the element that has the largest share of its kinetic energy: 86 (100% S), 86 (87% S), 94 (100% S), 104 (93% S), 118 (70% S), 125 (64% S), 176 (71% S), 205 (99% S), 215 (99% S), 224 (98% S), 268 (68% Ti), 275 (66% Ti), 297 (99% S), 300 (85% S), 303 (59% S), 307 (71% S), 327 (58% Ti), 371 (50% Ti), 402 (50% Ti), 569 (98% S), 573 (98% S). In a polar crystal these are the transverse frequencies.", "Each element's frequency in cm⁻¹, if one of its atoms moved in every primitive cell, all in step, with the other atoms held, as a root mean square over sites and directions: Ti 267 and S 277. That leaves out the forces between an atom and its own copies, the nearest 3.4 Å away, so an atom that moved alone could be far faster. The root mean square of all the frequencies at Γ, with the three acoustic ones as zero, is 274 cm⁻¹."]}, "run_times": {"this_calculation": ["Our DFT code, r²SCAN+D4 finite-difference Γ-point phonons with their ground state (8 atoms, 288 k-points): 1.8 min on 16 vCPUs (Intel Xeon)."]}}